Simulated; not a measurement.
{"formula": "SrIn4", "space_group": "I4/mmm", "property": "plasma frequency and Fermi velocity", "method": {"name": "r²SCAN", "program": "The DFT code and BoltzTraP2 26.3.1", "known_error": "In our tests on 28 metals, its plasma frequencies missed the measured ones by 13% in the median and were mostly too high, most of all in the magnets Fe and FeSn, at 1.7 and 2.6 times the measured."}, "notes": ["BoltzTraP2 interpolated the bands from 2208 irreducible k-points. The sums over the Fermi surface are at 300 K, without spin–orbit coupling. The plasma frequency is Drude's, unscreened. All electrons are taken to have one mean free path λ, which isn't calculated. Correlations that make electrons heavier are left out."], "caution": "Some of these results are doubtful; see the notes after them.", "structure": {"cell": {"a": 4.905, "c": 12.128}, "sites": [["Sr", "2a", 0, 0, 0], ["In", "4d", 0, 0.5, 0.25], ["In", "4e", 0, 0, 0.3856]], "relaxed_in": "r²SCAN", "starting_structure": "a calculated one from the Materials Project"}, "values": {"plasma_frequency_eV": 3.93, "rms_fermi_velocity_1e5_m_per_s": 9.13, "resistivity_times_mean_free_path_1e-16_ohm_m2": 31.2, "lowest_plasma_frequency_eV": 2.59, "highest_plasma_frequency_eV": 4.45, "resistivity_times_mean_free_path_along_best_axis_1e-16_ohm_m2": 25.0, "resistivity_times_mean_free_path_along_worst_axis_1e-16_ohm_m2": 62.5}, "ground_state": {"method": "r²SCAN", "program": "dft", "energy_above_hull_meV_per_atom": 0, "magnetic_order": "none"}, "notes_on_the_results": {"notes": ["The plasma frequency is 4.45 eV in the ab plane and 2.59 along c, with a root mean square of 3.93.", "The resistivity times λ is 25.0 × 10⁻¹⁶ Ω m² in the ab plane and 62.5 along c, with a harmonic mean of 31.2.", "These figures aren't quite converged: between the two densest k-meshes that were used, the lowest, the middle and the highest plasma frequency differ by 0.05, 0.29 and 0.29 eV, and their root mean square by 6%.", "A check of the slopes at some points suggests that the interpolation makes the plasma frequency about 6% too low."]}, "run_times": {"this_property": ["r²SCAN single point with band energies, 2 runs (5 atoms, 288 k-points): 8 s (bands at 153 k-points) and 10 s (bands at 60 k-points) on 4 vCPUs.", "r²SCAN single point with band energies, 7 runs (5 atoms, 288 k-points): from 4 s (bands at 320 k-points) to 55 s (bands at 2,208 k-points) on 16 vCPUs, summing to 97 s.", "BoltzTraP2, band interpolation and Boltzmann transport, 5 runs (5 atoms, 4 bands): from 7 s (60 irreducible k-points) to 34 s (2,208 irreducible k-points) on 4 vCPUs (Intel Xeon), summing to 73 s.", "Together these used 32 vCPU-minutes."]}}